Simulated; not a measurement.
{"defect": "Sn in place of In", "passivant": "F", "place": "6.6 Å into the amorphous In₂O₃ from interface 1, amorphous In₂O₃ under amorphous HfO₂", "stack": "amorphous HfO₂ on amorphous In₂O₃", "series": ["F beside Sn on the In site of amorphous In₂O₃ in a stack of amorphous HfO₂ on amorphous In₂O₃, by its depth at interface 1, amorphous In₂O₃ under amorphous HfO₂"], "model": "The clean cell has 250 atoms and is 11.0 × 11.0 Å in the plane. It repeats 14 Å of amorphous In₂O₃ and 12 Å of amorphous HfO₂, with no vacuum. The periodic stack has 14 Å of amorphous In₂O₃ and 12 Å of amorphous HfO₂, with two abrupt interfaces and no hydrogen. Both glasses were melted and quenched together, with walls to keep their cations from mixing, on the learned potential NEP89, and then annealed on the learned potential PET-MAD, while a restraint kept the layers from polarising along the normal. This one was chosen from 8 that r²SCAN relaxed, by their energies, gaps, built-in fields and odd coordinations. r²SCAN aged it by keeping whichever of 420 local disturbances lowered it without ordering the glass further, and relaxed its atoms and its period at a fixed area. It is one model of many possible local structures.", "method": "Plane-wave PAW DFT in our DFT code, with waves that fade out about a cutoff of 510 eV and end at 561, the one k-point (¼, ¼, ¼) and 0.01 eV of Gaussian smearing. The meta-GGA r²SCAN and the screened hybrid HSE06 each relaxed all the atoms, at a fixed lattice. The learned potential PET-MAD, which knows no charge, relaxed 44 starts of the bare defect and 82 with the passivant, and proposed their forms. Rough neutral single points, and then the relaxed states' orbitals, suggested which charges could be stable with the Fermi level between about -0.2 and 2.3 eV on HSE06's scale below. No charge past ±4 was tried, nor past ±2 in a cell that differs from the clean one only by an O atom or an added H. r²SCAN relaxed the likeliest forms, and any that were built by rule, with the charge +1 or 0 when bare and +2, +1 or 0 with the passivant. In each charge that the bare defect or the passivated one held, it also relaxed any new form among the lowest two that another learned potential found from those forms and 32 or more distortions. For the bare and the passivated defect that search had two rounds, whose starts and forms are counted together, repeats included. The second had more and other distortions, and handed up to twice as many forms to r²SCAN. HSE06 relaxed the lowest of them, and further starts. Each charge's lowest state was then solved again with a free spin and a search for lower electronic states. A charge counts only if it stays at the defect, and its periodic images are removed by this study's own solution of Komsa and Pasquarello's model for layered dielectrics. The single points are only of the charges that HSE06 holds. So small a cell can't show a shallow level. A layer's band edges are calculated apart, in the same functional on a k-mesh, and lined up by the potential at its inner atoms. They are the bulk material's, and lack a thin layer's confinement, though a monolayer's are those of the lone sheet. A crystal's have r²SCAN's shift from spin–orbit coupling, which nothing else has, and a glass's lie in the tails of its bands. No energy has vibrations or temperature.", "known_errors": "Against 10 measured activation energies of H₂'s reaction with dangling bonds and of the H's loss, with zero-point terms, HSE06 was 0.35 eV off on average (16% of their size). That missed our marks, but beat predicting no change between like cases. The others' mean misses were: HISS 0.36 eV (17%), r²SCAN 0.39 eV (18%). At the Si and Ge of a channel, its barriers counted from H₂ in the gas were on average 0.33 eV too low (21%), and its energies to free an H atom 0.48 eV too high (18%). Some of the measured barriers count from H₂ dissolved in the oxide, which could move that first error by 0.1 eV (6%) either way. Those are all in Si, SiGe, SiC or SiO₂, and no other material's, passivant's or step's energy was checked. r²SCAN's anharmonic X–H stretches were on average 2.6% from 12 measured ones, some of them on free surfaces. That failed our check, as it did no better between like cases than predicting no change. Against 10 measured levels of dangling bonds at Si and SiC under SiO₂, HSE06 was 0.58 eV off on average (28% of the gap). That failed our check, as it did no better between like cases than predicting no change. On Si its +1/0 levels were on average 0.31 eV too low (28%), and its 0/−1 levels 0.13 eV too high (12%). On SiC those of a C adatom over a second-layer C, which may not be the measured centre, were 2.01 eV too high (62%). Against 46 measured levels of main-group defects in bulk crystals, placed in the middle of such stacks' channels, HSE06 gave a value for 43, and was 0.13 eV off on average (7% of the gap). That missed our marks, but beat predicting no change between like cases. Against 24 measured levels of transition metals placed likewise, HSE06 was 0.18 eV off on average (13% of the gap). That passed our check. Against 9 measured levels in insulators, which are less surely assigned, HSE06 gave a value for 7, and was 0.54 eV off on average (8% of the insulator's calculated gap), mostly too low. That missed our marks, but beat predicting no change between like cases. Against 36 measured valence offsets at insulators, HSE06 was 0.73 eV off on average (36% of their size), mostly too low. That missed our marks, but beat predicting no change between like cases. HSE06's isotropic hyperfine couplings were a median of 22% from 9 measured ones. That missed our marks, but beat predicting no change between like cases. A 4×4 k-mesh moved r²SCAN's formation energies of seven defects by up to 0.03 eV (about 1%) in a stack on Si that is 12 Å wide, and a Si vacancy's by 0.18 eV (about 5%) in one of 11 Å. The search for forms had one round unless the method says two, and it can miss a lower one, above all in a glass. After one round, a harder search put some charge over 0.1 eV lower in r²SCAN in 18 of 70 random defects, by 0.55 eV on average (19% of those formation energies) and up to 1.3. After two, a third round did so in 8 of 50 others, by 0.47 eV on average (23% of those formation energies) and up to 1.0. A state with fewer than two unpaired electrons had our DFT code's light search for lower electronic states, and its standard one lowered none of 180 such states. In 139 defects, VASP's r²SCAN levels on the same structures differed by 0.02 eV on average (0.8% of the first layer's HSE06 gap). In 69 cases, VASP's r²SCAN binding energy on the same structures differed by 0.03 eV on average (0.5%).", "notes": ["In HSE06's charge +2 and +1 the passivant isn't bonded to Sn251, as it is in the rest. A level between the two sorts moves the passivant, which may have a barrier.", "No binding energy is given at the valence edge in HSE06, HISS and r²SCAN. There the passivated cell alone has put two holes into a further bond between the stack's own O atoms, as the oxides of Hf and In can by themselves, so that gain would pass for the passivant's doing. The two cells' effects on the gap may differ for the same reason.", "The lone interstitial: In HSE06's charge −1 it brings the new bonds In3–F251, In5–F251, In12–F251, In28–O125 and In51–O61. Charge +1 is lower in part of the gap, with holes in a new bond between two of the stack's anions beside the F. At the valence edge only the ion is used, since such a glass can trap holes in that way by itself.", "Bare: None of the other charges that were tried gave HSE06 a deep level in that range. This cell can't show a shallow level.", "With the passivant: In HSE06 these atoms have left their sites in the clean stack, by up to 2.1 Å: in charge +2, +1 and 0, O79 and O122. The energies and levels of such a charge include that rearrangement.", "With the passivant: In charge +1 the atoms ended in different forms in HSE06 and r²SCAN, so part of their difference is one of structure.", "With the passivant: In HSE06's charge +2 the stack's own anions have bonded to each other (O79–O96), which takes two holes. A level that makes such a bond may be the stack's own, and the search reaches it beside only some defects.", "With the passivant: A level within about 1 eV of an edge of amorphous In₂O₃ may be that of a carrier which the glass traps by itself, beside the defect.", "With the passivant: At a level outside the gap of amorphous In₂O₃, one of the two charges would in time give its carrier to those bands. It stays at the defect here, since this thin cell's gap is wider or its own atoms hold it.", "The interstitial F that some binding energies count from isn't at the named place in every charge. In HSE06 its charge −1 lies 3.2 Å into the amorphous In₂O₃."], "conventions": "Edges, levels and orbitals count from each functional's own valence edge of amorphous In₂O₃, where that layer comes nearest to the bare defect, though a lone interstitial inside that layer counts from the edge at its own place. A built-in field makes that edge vary with depth, which moves any energy that changes the charge. A binding energy is what it takes to remove the passivant, and a reaction energy is negative where passivation gives energy off. An energy at an edge or at mid-gap has the Fermi level there in amorphous In₂O₃, and each defect in its lowest held charge. Atoms keep their numbers in the clean stack, added ones follow those, and z runs across the layers. Each near atom is at its periodic image nearest the defect, so a bond may cross the cell's edge. An IAO charge is an atom's charge in our DFT code's intrinsic atomic orbitals.", "band_edges_eV": {"HSE06": {"amorphous In₂O₃": {"valence": 0.0, "conduction": 2.04}, "amorphous HfO₂": {"valence": -0.19, "conduction": 5.36}}, "HISS": {"amorphous In₂O₃": {"valence": 0.0, "conduction": 2.96}, "amorphous HfO₂": {"valence": -0.22, "conduction": 6.14}}, "TASK": {"amorphous In₂O₃": {"valence": 0.0, "conduction": 2.02}, "amorphous HfO₂": {"valence": -0.19, "conduction": 5.13}}, "r²SCAN": {"amorphous In₂O₃": {"valence": 0.0, "conduction": 1.12}, "amorphous HfO₂": {"valence": -0.18, "conduction": 4.27}}}, "binding_energy_eV": {"against a free F atom": {"with both in charge +1": {"HSE06": 1.98, "HISS": 2.04, "r²SCAN": 1.91}, "at the conduction edge": {"HSE06": 2.65, "HISS": 3.27, "r²SCAN": 2.81}}, "against interstitial F, as found at one place 5.8 Å into the amorphous In₂O₃": {"at the conduction edge, with that as the fluoride ion": {"HSE06": -0.57, "r²SCAN": -0.62}}}, "effect on the gap of amorphous In₂O₃": {"bare, it has the charge +1 across the gap, as a fixed charge or an ionised donor; with the passivant, it has a deep level in the gap": ["HSE06", "HISS", "TASK", "r²SCAN"]}, "lowest_held_charges_as_the_Fermi_level_rises_through_that_gap": {"bare": {"HSE06": ["+1"], "HISS": ["+1"], "TASK": ["+1"], "r²SCAN": ["+1"]}, "passivated": {"HSE06": ["+2", "0"], "HISS": ["+2", "0"], "TASK": ["+2", "0"], "r²SCAN": ["+2", "0"]}}, "charge_transition_levels_eV": {"bare": "No deep level was found.", "passivated": {"+2/+1, which are never the lowest together in HSE06": {"HSE06": 2.18, "HISS": 2.88, "TASK": 1.09, "r²SCAN": 1.59}, "+2/0": {"HSE06": 1.77, "HISS": 2.3, "TASK": 0.88, "r²SCAN": 0.91}, "+1/0, which are never the lowest together in HSE06": {"HSE06": 1.37, "HISS": 1.73, "TASK": 0.67, "r²SCAN": 0.22}}}, "agreement_of_the_functionals": {"spread_of_the_binding_energy_at_mid-gap": "0.50 eV, or 16% of HSE06's binding energy", "all_give_the_reaction_with_the_elements_one_sign": true}, "bare_at_mid-gap_in_HSE06": [{"charge": "+1", "net_spin_moment_mu_B": 0, "atoms": [{"atom": "Sn251", "bonds_angstrom": {"O66": 2.024, "O85": 2.035, "O79": 2.075, "O86": 2.14, "O69": 2.141, "O70": 2.146}, "iao_charge": 1.74}, {"atom": "In2", "bonds_angstrom": {"O67": 2.11, "O54": 2.117, "O223": 2.119, "O122": 2.282, "O73": 2.299, "O216": 2.301}, "iao_charge": 1.25, "iao_charge_in_the_clean_stack": 1.25}, {"atom": "O79", "bonds_angstrom": {"Sn251": 2.075, "In48": 2.162, "In8": 2.191}, "bond_angles_degrees": [102.7, 110.1, 123.6], "iao_charge": -0.82, "iao_charge_in_the_clean_stack": -0.79}, {"atom": "In13", "bonds_angstrom": {"O60": 2.052, "O185": 2.064, "O84": 2.08, "O56": 2.101, "O174": 2.208}, "iao_charge": 1.18, "iao_charge_in_the_clean_stack": 1.19}, {"atom": "O90", "bonds_angstrom": {"In38": 2.097, "In1": 2.114, "Hf146": 2.239}, "bond_angles_degrees": [104.1, 105.1, 108.3], "iao_charge": -0.83, "iao_charge_in_the_clean_stack": -0.81}], "new_bonds_angstrom": {"In2–O216": 2.3, "In13–O174": 2.21, "O66–Sn251": 2.02, "O69–Sn251": 2.14, "O70–Sn251": 2.15, "O79–Sn251": 2.08, "O85–Sn251": 2.04, "O86–Sn251": 2.14}, "broken_bonds_angstrom": {"In2–O79": 3.03, "In13–O90": 2.93}, "largest_move_of_a_host_atom_angstrom": {"within 5 Å": 0.4, "beyond": 0.55}, "included_correction_for_periodic_images_eV": 0.03}], "passivated_in_HSE06": [{"charge": "+2", "net_spin_moment_mu_B": 0, "atoms": [{"atom": "Sn251", "bonds_angstrom": {"O66": 2.048, "O122": 2.054, "O85": 2.077, "O69": 2.087, "O70": 2.137, "O86": 2.138}, "iao_charge": 1.74}, {"atom": "F252", "bonds_angstrom": {"In8": 2.21, "In11": 2.325, "In49": 2.388}, "bond_angles_degrees": [95.6, 103.5, 144.2], "iao_charge": -0.52}, {"atom": "In8", "bonds_angstrom": {"O57": 2.044, "O115": 2.086, "O79": 2.089, "F252": 2.21, "O112": 2.279, "O239": 2.395}, "iao_charge": 1.25, "iao_charge_in_the_clean_stack": 1.21}, {"atom": "O96", "bonds_angstrom": {"O79": 1.432, "In44": 2.222, "In23": 2.258, "In15": 2.348}, "bond_angles_degrees": [88.5, 108.0, 109.7, 112.0, 113.7, 122.5], "iao_charge": -0.4, "iao_charge_in_the_clean_stack": -0.81}, {"atom": "In10", "bonds_angstrom": {"O72": 2.043, "O241": 2.068, "O77": 2.082, "O82": 2.092, "O62": 2.262}, "iao_charge": 1.23, "iao_charge_in_the_clean_stack": 1.23}, {"atom": "O176", "bonds_angstrom": {"In36": 2.204, "Hf154": 2.254, "In26": 2.276, "In40": 2.454}, "bond_angles_degrees": [90.3, 91.9, 94.2, 95.2, 99.1, 170.9], "iao_charge": -0.85, "iao_charge_in_the_clean_stack": -0.84}, {"atom": "In13", "bonds_angstrom": {"O60": 2.049, "O185": 2.054, "O84": 2.107, "O56": 2.115, "O174": 2.22}, "iao_charge": 1.19, "iao_charge_in_the_clean_stack": 1.19}, {"atom": "O90", "bonds_angstrom": {"In1": 2.091, "In38": 2.095, "Hf146": 2.24}, "bond_angles_degrees": [104.6, 107.8, 107.9], "iao_charge": -0.82, "iao_charge_in_the_clean_stack": -0.81}], "new_bonds_angstrom": {"In8–F252": 2.21, "In11–F252": 2.33, "In13–O174": 2.22, "In16–O74": 2.5, "In22–O75": 2.34, "In22–O240": 2.48, "In28–O92": 2.33, "In40–O176": 2.45, "In48–O122": 2.05, "In49–F252": 2.39, "O66–Sn251": 2.05, "O69–Sn251": 2.09, "O70–Sn251": 2.14, "O79–O96": 1.43, "O85–Sn251": 2.08, "O86–Sn251": 2.14, "O122–Sn251": 2.05}, "broken_bonds_angstrom": {"In8–O96": 2.9, "In10–O176": 2.88, "In13–O90": 2.98, "In14–O77": 2.75, "In19–O209": 3.39, "In22–O122": 3.63, "In24–O61": 2.88, "In27–O122": 3.2, "In28–O122": 4.42, "In34–O86": 2.73, "In37–O54": 2.82, "In48–O79": 3.14, "In51–O83": 2.7}, "largest_move_of_a_host_atom_angstrom": {"within 5 Å": 2.08, "beyond": 0.72}, "included_correction_for_periodic_images_eV": 0.09, "near_atoms_angstrom": {"Sn251": [0.48, -0.88, -0.45], "O122": [-0.7, 0.71, -1.02], "O70": [1.52, -0.34, 1.34], "O66": [1.93, 0.11, -1.49], "O85": [-0.69, -2.31, 0.51], "O57": [-0.47, 1.64, 1.9], "F252": [-2.57, -0.65, -0.21], "In8": [-2.24, 0.68, 1.52], "In48": [-0.14, 2.68, -0.85], "O69": [-0.2, -1.9, -2.13], "O97": [1.66, 2.65, 0.29], "O86": [1.93, -2.45, -0.45], "In1": [0.42, 0.42, 3.27], "O115": [-1.73, -0.85, 2.85], "O79": [-3.05, 1.89, 0.03], "In49": [-1.99, -2.76, -1.18], "In46": [0.7, 3.52, 1.92], "In52": [3.37, -1.48, -1.81], "O64": [-0.92, 4.01, 0.55], "O239": [-4.47, -0.15, 1.72], "O112": [-3.16, 1.7, 3.34], "O96": [-3.97, 2.82, 0.61], "In11": [-4.86, -1.04, -0.16], "O90": [1.1, -0.71, 4.89], "In15": [-2.76, 4.73, 1.24], "O84": [-2.19, -3.3, 4.27], "In44": [-5.0, 1.88, 2.34], "In38": [3.17, -0.38, 5.07], "O82": [-1.19, -0.71, -6.04], "In26": [2.17, -2.25, -5.38], "In36": [0.61, 0.39, -6.36], "O60": [-1.78, -0.87, 6.15], "In13": [-0.91, -2.7, 5.83], "In23": [-5.05, 4.09, -0.91], "Hf146": [0.11, 0.2, 6.68], "O185": [0.1, -4.44, 5.45], "O56": [0.45, -1.89, 7.24], "O176": [1.34, -1.45, -7.33], "O62": [-2.4, -3.99, -6.25], "In10": [-1.42, -2.3, -7.38], "O77": [-3.39, -1.64, -7.3], "O174": [-2.28, -4.11, 6.85], "O241": [-0.11, -3.85, -7.78], "In40": [3.32, -8.14], "Hf154": [1.77, -3.31, -8.52], "O72": [-1.7, -1.29, -9.13]}}, {"charge": "+1", "net_spin_moment_mu_B": 1, "atoms": [{"atom": "Sn251", "bonds_angstrom": {"O66": 2.064, "O122": 2.078, "O85": 2.08, "O69": 2.092, "O70": 2.126, "O86": 2.138}, "iao_charge": 1.74}, {"atom": "F252", "bonds_angstrom": {"In8": 2.296, "In49": 2.328}, "bond_angles_degrees": [149.6]}, {"atom": "O79", "bonds_angstrom": {"In8": 2.068, "In2": 2.098, "In48": 2.327}, "bond_angles_degrees": [90.1, 106.0, 128.8], "iao_charge": -0.6, "iao_charge_in_the_clean_stack": -0.79}, {"atom": "O96", "bonds_angstrom": {"In44": 2.093, "In23": 2.138, "In15": 2.219}, "bond_angles_degrees": [92.6, 118.2, 122.9], "iao_charge": -0.66, "iao_charge_in_the_clean_stack": -0.81}, {"atom": "In8", "bonds_angstrom": {"O57": 2.064, "O79": 2.068, "O115": 2.122, "O239": 2.267, "O112": 2.269, "F252": 2.296}, "iao_charge": 1.24, "iao_charge_in_the_clean_stack": 1.21}, {"atom": "In10", "bonds_angstrom": {"O72": 2.043, "O241": 2.07, "O77": 2.085, "O82": 2.087, "O62": 2.246}, "iao_charge": 1.23, "iao_charge_in_the_clean_stack": 1.23}, {"atom": "O176", "bonds_angstrom": {"In36": 2.232, "Hf154": 2.247, "In26": 2.279, "In40": 2.44}, "bond_angles_degrees": [90.3, 90.8, 94.5, 95.6, 99.6, 171.3], "iao_charge": -0.85, "iao_charge_in_the_clean_stack": -0.84}, {"atom": "In13", "bonds_angstrom": {"O60": 2.057, "O84": 2.066, "O185": 2.072, "O56": 2.096, "O174": 2.19}, "iao_charge": 1.19, "iao_charge_in_the_clean_stack": 1.19}], "new_bonds_angstrom": {"In8–F252": 2.3, "In13–O174": 2.19, "In16–O74": 2.4, "In22–O75": 2.33, "In22–O240": 2.45, "In28–O92": 2.35, "In40–O176": 2.44, "In48–O122": 2.09, "In49–F252": 2.33, "O66–Sn251": 2.06, "O69–Sn251": 2.09, "O70–Sn251": 2.13, "O85–Sn251": 2.08, "O86–Sn251": 2.14, "O122–Sn251": 2.08}, "broken_bonds_angstrom": {"In8–O96": 2.85, "In10–O176": 2.9, "In13–O90": 3.05, "In14–O77": 2.72, "In19–O209": 3.19, "In22–O122": 3.37, "In24–O174": 2.62, "In28–O122": 4.19, "In34–O86": 2.84, "In37–O54": 2.82}, "largest_move_of_a_host_atom_angstrom": {"within 5 Å": 1.71, "beyond": 0.72}, "hirshfeld_spins": {"O79": 0.51, "O96": 0.39}, "hyperfine_couplings_MHz": [{"atom": "O79", "isotope": "O-17", "isotropic": -112.1, "principal_values": [-289.2, -24.1, -22.9]}, {"atom": "O96", "isotope": "O-17", "isotropic": -116.1, "principal_values": [-250.4, -49.1, -48.8]}, {"atom": "In2", "isotope": "In-115", "isotropic": -89.9, "principal_values": [-94.0, -92.9, -82.7]}, {"atom": "In44", "isotope": "In-115", "isotropic": -56.4, "principal_values": [-61.8, -60.5, -46.7]}], "included_correction_for_periodic_images_eV": 0.0}, {"charge": "0", "net_spin_moment_mu_B": 0, "atoms": [{"atom": "Sn251", "bonds_angstrom": {"O66": 2.039, "O85": 2.043, "F252": 2.081, "O86": 2.129, "O122": 2.14, "O69": 2.179, "O70": 2.413}, "iao_charge": 1.78}, {"atom": "F252", "bonds_angstrom": {"Sn251": 2.081, "In8": 2.25, "In48": 2.297}, "bond_angles_degrees": [95.8, 102.0, 145.0], "iao_charge": -0.5}, {"atom": "In8", "bonds_angstrom": {"O79": 2.053, "O57": 2.096, "O112": 2.195, "F252": 2.25, "O96": 2.356, "O64": 2.394}, "iao_charge": 1.24, "iao_charge_in_the_clean_stack": 1.21}, {"atom": "O115", "bonds_angstrom": {"In7": 2.192, "In18": 2.195, "In1": 2.242}, "bond_angles_degrees": [98.3, 110.7, 136.8], "iao_charge": -0.81, "iao_charge_in_the_clean_stack": -0.81}, {"atom": "O239", "bonds_angstrom": {"In11": 2.035, "In5": 2.089, "In44": 2.118}, "bond_angles_degrees": [107.2, 116.3, 126.5], "iao_charge": -0.84, "iao_charge_in_the_clean_stack": -0.82}, {"atom": "In11", "bonds_angstrom": {"O239": 2.035, "O223": 2.081, "O79": 2.136, "O233": 2.157, "O121": 2.168}, "iao_charge": 1.22, "iao_charge_in_the_clean_stack": 1.2}, {"atom": "O128", "bonds_angstrom": {"In30": 2.066, "In51": 2.087, "In5": 2.259}, "bond_angles_degrees": [92.0, 120.3, 140.6], "iao_charge": -0.84, "iao_charge_in_the_clean_stack": -0.82}, {"atom": "In19", "bonds_angstrom": {"O92": 2.081, "O101": 2.106, "O58": 2.142, "O213": 2.18, "O125": 2.184}, "iao_charge": 1.22, "iao_charge_in_the_clean_stack": 1.22}], "new_bonds_angstrom": {"In8–O64": 2.39, "In8–F252": 2.25, "In11–O79": 2.14, "In17–O57": 2.44, "In22–O209": 2.42, "In28–O92": 2.36, "In48–O122": 2.15, "In48–F252": 2.3, "O66–Sn251": 2.04, "O69–Sn251": 2.18, "O70–Sn251": 2.41, "O85–Sn251": 2.04, "O86–Sn251": 2.13, "O122–Sn251": 2.14, "Sn251–F252": 2.08}, "broken_bonds_angstrom": {"In8–O115": 2.55, "In8–O239": 3.07, "In11–O128": 2.87, "In19–O209": 3.5, "In28–O122": 3.78, "In37–O54": 2.71, "In46–O225": 3.16, "In48–O79": 3.37}, "largest_move_of_a_host_atom_angstrom": {"within 5 Å": 1.49, "beyond": 0.83}, "included_correction_for_periodic_images_eV": -0.04}], "higher_forms_with_the_passivant": {"charge +1": {"HSE06": [{"eV_higher": 0.65, "net_spin_moment_mu_B": 1, "new_bonds_angstrom": {"In2–O216": 2.4, "In13–O174": 2.21, "In48–F252": 2.16, "O66–Sn251": 2.01, "O69–Sn251": 2.11, "O70–Sn251": 2.12, "O85–Sn251": 2.02, "O86–Sn251": 2.04, "Sn251–F252": 2.02}, "broken_bonds_angstrom": {"In13–O90": 2.95, "In48–O79": 3.45}}], "r²SCAN": [{"eV_higher": 0.18, "net_spin_moment_mu_B": 1, "new_bonds_angstrom": {"In2–O216": 2.41, "In13–O174": 2.27, "In48–F252": 2.17, "O66–Sn251": 2.02, "O69–Sn251": 2.11, "O70–Sn251": 2.12, "O85–Sn251": 2.02, "O86–Sn251": 2.06, "Sn251–F252": 2.04}, "broken_bonds_angstrom": {"In13–O90": 2.75, "In34–O86": 2.72, "In48–O79": 3.58}}, {"net_spin_moment_mu_B": 1, "new_bonds_angstrom": {"In8–F252": 2.4, "In13–O174": 2.27, "In16–O74": 2.34, "In28–O92": 2.45, "In48–O122": 2.29, "O66–Sn251": 2.01, "O69–Sn251": 2.11, "O70–Sn251": 2.18, "O85–Sn251": 2.04, "O86–Sn251": 2.06, "Sn251–F252": 1.96}, "broken_bonds_angstrom": {"In13–O90": 2.73, "In28–O122": 3.39}}]}, "charge 0": {"r²SCAN": [{"eV_higher": 0.07, "net_spin_moment_mu_B": 0, "new_bonds_angstrom": {"In8–O64": 2.42, "In8–F252": 2.21, "In11–O79": 2.12, "In16–O74": 2.46, "In17–O57": 2.41, "In28–O92": 2.44, "In38–O225": 2.49, "In48–O122": 2.13, "In48–F252": 2.34, "O66–Sn251": 2.05, "O69–Sn251": 2.16, "O70–Sn251": 2.32, "O85–Sn251": 2.06, "O86–Sn251": 2.19, "O122–Sn251": 2.15, "Sn251–F252": 2.1}, "broken_bonds_angstrom": {"In8–O239": 3.02, "In11–O128": 2.96, "In19–O209": 2.88, "In22–O122": 2.89, "In28–O122": 3.88, "In37–O54": 3.02, "In46–O225": 3.17, "In48–O79": 3.34}}, {"eV_higher": 0.31, "net_spin_moment_mu_B": 0, "new_bonds_angstrom": {"In11–O79": 2.15, "In13–O174": 2.26, "In48–F252": 2.13, "O66–Sn251": 2.03, "O69–Sn251": 2.11, "O70–Sn251": 2.12, "O85–Sn251": 2.03, "O86–Sn251": 2.06, "Sn251–F252": 2.02}, "broken_bonds_angstrom": {"In11–O128": 2.72, "In13–O90": 2.78, "In34–O86": 2.72, "In48–O79": 3.64}}, {"eV_higher": 0.51, "net_spin_moment_mu_B": 0, "new_bonds_angstrom": {"In8–F252": 2.35, "In13–O174": 2.25, "In16–O74": 2.31, "In28–O92": 2.41, "In34–O64": 2.31, "O66–Sn251": 2.04, "O69–Sn251": 2.09, "O70–Sn251": 2.11, "O85–Sn251": 2.07, "O86–Sn251": 2.08, "Sn251–F252": 2.04}, "broken_bonds_angstrom": {"In13–O90": 2.83, "In28–O122": 3.49, "In34–O86": 3.03}}, {"eV_higher": 0.77, "net_spin_moment_mu_B": 0, "new_bonds_angstrom": {"In8–O64": 2.25, "In13–O174": 2.37, "In28–O92": 2.35, "In28–O248": 2.22, "In33–O80": 2.43, "In48–O226": 2.23, "In48–F252": 2.21, "O66–Sn251": 2.06, "O69–Sn251": 2.19, "O79–Sn251": 2.13, "O85–Sn251": 2.09, "O122–Sn251": 2.11, "Sn251–F252": 2.09}, "broken_bonds_angstrom": {"In1–O225": 2.86, "In8–O115": 2.77, "In8–O239": 3.08, "In20–O117": 2.75, "In28–O67": 3.61, "In28–O122": 4.16, "In34–O194": 2.73, "In37–O80": 2.8, "In46–O226": 2.54, "In48–O79": 3.97, "In48–O97": 2.52}}, {"eV_higher": 0.81, "net_spin_moment_mu_B": 0, "new_bonds_angstrom": {"In13–O174": 2.24, "In34–O64": 2.39, "In41–O226": 2.28, "In48–F252": 2.07, "In49–O79": 2.48, "O66–Sn251": 2.09, "O69–Sn251": 2.1, "O70–Sn251": 2.15, "O79–Sn251": 2.27, "O85–Sn251": 2.12, "O86–Sn251": 2.16, "Hf138–O215": 2.62, "Sn251–F252": 2.18}, "broken_bonds_angstrom": {"In13–O90": 2.79, "In33–O184": 2.9, "In34–O86": 2.97, "In43–O100": 2.65, "In46–O226": 3.83, "In48–O79": 4.04}}]}}, "run_times": ["r²SCAN relaxation in our DFT code, 43 runs (250 to 251 atoms): 114 to 1,490 s each on 16 vCPUs (AMD EPYC, AMD EPYC 9755, Intel Xeon, Intel Xeon 6975P-C).", "search of the defect's forms with the learned potential PET-MAD, 6 runs (250 to 251 atoms): 186 to 754 s each on 16 vCPUs (AMD EPYC, Intel Xeon).", "r²SCAN single point with a search for lower states in our DFT code, 5 runs (250 to 251 atoms): 163 to 282 s each on 32 vCPUs (AMD EPYC, Intel Xeon).", "r²SCAN rough single points on the proposed forms in our DFT code, 11 runs (250 to 251 atoms): 87 to 739 s each on 16 vCPUs (AMD EPYC, Intel Xeon).", "relaxations with a learned potential, and not DFT, 13 runs (250 to 251 atoms): 4 to 21 s each on one shared H100.", "HSE06 relaxation in our DFT code, 4 runs (250 to 251 atoms): 23 to 29 s each on one H200.", "HSE06 single point with a search for lower states in our DFT code, 3 runs (250 to 251 atoms): 55 to 59 s each on one H200.", "HSE06 relaxation in our DFT code, 4 runs (250 to 251 atoms): 511 to 1,444 s each on 32 vCPUs (AMD EPYC, Intel Xeon).", "HSE06 relaxation in our DFT code, 5 runs (250 to 251 atoms): 27 to 104 s each on one H100.", "HSE06 single point with a search for lower states in our DFT code, 5 runs (250 to 251 atoms): 59 to 63 s each on one H100.", "HISS single point with a search for lower states in our DFT code, 4 runs (250 to 251 atoms): 76 to 109 s each on one H100.", "HISS single point with a search for lower states in our DFT code (250 atoms): 83 s on one H200.", "TASK single point with a search for lower states in our DFT code, 4 runs (250 to 251 atoms): 18 to 20 s each on one H100.", "TASK single point with a search for lower states in our DFT code (250 atoms): 154 s on 32 vCPUs (AMD EPYC).", "r²SCAN relaxation in our DFT code, 14 runs (250 to 251 atoms): 18 to 35 s each on one H100.", "r²SCAN single point with a search for lower states in our DFT code, 3 runs (251 atoms): 20 to 30 s each on one H100."]}